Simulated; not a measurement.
{"material": "amorphous HfSiO₄", "defect": "As in place of Si", "method": "These results are calculated by density functional theory, in the hybrid HSE06 unless a key names another functional. The film is modelled by 6 periodic cells, with no surface, which were chosen from 8 for a low energy, a wide gap and few dangling bonds. First the learned potential PET-MAD-S 1.6 quenched them from the melt at about 70 K/ps, with springs to keep hot anions from pairing. r²SCAN then aged each by keeping whichever of over 100 local disturbances lowered it, and r²SCAN+rVV10 relaxed it to zero stress. Plain r²SCAN then relaxed its atoms once more. Each site is a random Si atom of a cell. The film only relaxes about the defect, and isn't melted or annealed with it, so an impurity that was there during growth may be bonded otherwise. Our plane-wave PAW DFT code relaxed each charge at fixed volume and spin, first in r²SCAN (500 eV) from distorted starts and from the neighbouring charges' structures, and then in HSE06 (450 eV) from the best of those, at Γ. Spin–orbit coupling and zero-point motion are left out. Charged cells have Kumagai and Oba's correction, and vertical levels that of Gake et al., both in our own code, with the film's dielectric constants from perturbation theory in r²SCAN, at Γ in one to three of its cells.", "known_error": "In our tests, mostly on vacancies, H and main-group guests in oxides and nitrides, a site's thermodynamic level in HSE06 moved by 0.05 eV in VASP at the same structures (root mean square), by 0.2 in a cell four times as large, and by 0.2 with 60% more starts, which moved a mean of six sites by 0.1. Most hardly moved, and a few by 1 eV or more. Those starts moved HSE06's vertical levels by 0.4 eV, and formation energies in both HSE06 and r²SCAN by 0.2, apart from two sites in Si₃N₄. Where we compared them, HSE06's gaps of such cells lay from about 1.5 eV under measured ones (SiO₂ and AlN) to about 1 over (Nb₂O₅), so whether a level near an edge is in a real film's gap isn't settled.", "check_against_measurements": "In HSE06, eleven vertical levels in amorphous oxides were 0.9 eV from measured absorption, photoemission and detrapping energies (root mean square), which misses our bar of 0.6, though an absorption also has the attraction that these leave out. The error in a change was 1.2 eV, against 2.1 for predicting none. HSE06's thermodynamic levels in two silicate glasses failed against redox potentials in melts: under 80% of pairs were in order, and changes were worse than predicting none. A melt compensates each charge and these cells don't, and the errors follow the defect's charge, by about 1 eV for each unit.", "definitions": "A level is the Fermi level at which two relaxed charges are equal in energy, whatever barrier lies between them. A vertical level keeps the atoms of its first charge, and has no attraction between electron and hole. Each method's edges are its own highest filled and lowest empty levels of the same cell with nothing added. They can be tail states, and they and the film's own traps can lie on the miscoordinated atoms that a fast quench leaves. U is the level at which a charge gains an electron less that at which it loses one. It is given only at sites where every carrier is on or beside the defect, and the spin on the As changes in both steps with no bond between anions made or broken, so its mean needn't be the difference of the mean levels. A carrier counts as spread if under about half of it lies in a sphere of 15 atoms' volume. So small a cell can't hold a shallow, hydrogen-like state. A state with no unpaired electron is spin-restricted. Each method has its own state of each charge, which is the lowest that it found, except that one with a spread carrier has to be 0.7 eV lower to count, and one with a carrier trapped elsewhere 0.5 eV. Charges that weren't tried can be lower, as the film itself can trap further carriers. A bond is any contact within 0.45 Å of the covalent radii's sum that no third atom bridges at over 80°. Formation energies have the Fermi level at the method's own valence edge, and exchange atoms with black As and Si. They leave out what the glass itself gained, where undoing the defect shows a gain. If the As held all the change, its formal valence would be the charge plus 4. An atom's spin or share is that in its Voronoi cell.", "charges_tried": ["+1", "0", "−1"], "site": "5 of 6", "place_angstrom": [8.7, 1.27, 6.96], "bonds_of_the_Si_that_was_there_in_r2scan": "O at 1.59, O at 1.62, O at 1.62, O at 1.63 Å", "the_host_cells_atoms_by_number_of_bonds_in_r2scan": {"Hf": {"5": 5, "6": 9, "7": 4}, "O": {"2": 40, "3": 29, "4": 3}, "Si": {"4": 18}}, "structure_before_relaxing_made_from_the_r2scan_host": {"lattice_angstrom": [[11.917, 0.089, -0.048], [0.1, 10.959, -0.023], [-0.044, -0.022, 11.707]], "positions_angstrom": {"Hf1": [8.77, 1.28, 11.3], "Hf2": [3.52, 7.93, 1.06], "Hf3": [5.63, 10.28, 0.23], "Hf4": [7.26, 10.35, 9.0], "Hf5": [11.68, 1.98, 4.82], "Hf6": [3.83, 9.63, 4.35], "Hf7": [6.43, 8.06, 6.2], "Hf8": [4.87, 8.41, 9.19], "Hf9": [7.52, 6.52, 8.94], "Hf10": [10.15, 3.34, 2.2], "Hf11": [7.11, 8.44, 2.9], "Hf12": [7.24, 3.29, 9.19], "Hf13": [11.33, 5.19, 5.19], "Hf14": [0.29, 3.2, 10.49], "Hf15": [1.76, 10.79, 9.39], "Hf16": [8.92, 8.49, 11.28], "Hf17": [0.06, 0.48, 0.44], "Hf18": [10.35, 4.05, 7.98], "O19": [3.36, 3.97, 8.41], "O20": [3.06, 6.53, 9.05], "O21": [10.43, 0.71, 10.25], "O22": [10.52, 1.32, 3.08], "O23": [12.01, 10.23, 8.63], "O24": [5.75, 6.94, 8.07], "O25": [9.33, 9.65, 9.22], "O26": [10.73, 4.71, 10.14], "O27": [1.11, 6.04, 4.98], "O28": [8.04, 8.33, 4.79], "O29": [8.25, 10.84, 2.82], "O30": [1.53, 7.56, 7.08], "O31": [10.36, 8.79, 5.96], "O32": [9.82, 6.41, 4.9], "O33": [5.85, 2.89, 10.71], "O34": [8.52, 4.91, 8.46], "O35": [10.9, 3.3, 6.06], "O36": [6.68, 6.6, 2.67], "O37": [0.69, 7.6, 9.62], "O38": [2.1, 0.93, 7.92], "O39": [6.04, 6.36, 5.38], "O40": [10.88, 8.17, 11.49], "O41": [10.05, 0.55, 7.5], "O42": [5.52, 9.01, 1.8], "O43": [1.62, 1.9, 5.44], "O44": [7.21, 8.32, 9.88], "O45": [6.12, 0.85, 1.35], "O46": [4.07, 4.96, 10.86], "O47": [11.17, 2.48, 0.46], "O48": [8.79, 6.39, 10.75], "O49": [5.72, 9.12, 4.58], "O50": [7.51, 0.25, 7.24], "O51": [1.34, 0.48, 1.91], "O52": [11.59, 3.72, 3.56], "O53": [8.39, 8.41, 1.4], "O54": [8.7, 1.75, 5.4], "O55": [8.72, 2.66, 7.79], "O56": [5.89, 9.38, 7.68], "O57": [8.45, 2.06, 1.49], "O58": [3.17, 10.62, 5.87], "O59": [5.26, 4.59, 3.55], "O60": [1.71, 7.49, 0.34], "O61": [3.64, 10.64, 0.53], "O62": [10.53, 9.63, 3.43], "O63": [11.61, 11.06, 5.31], "O64": [3.98, 2.03, 6.62], "O65": [7.8, 10.4, 11.31], "O66": [11.17, 5.58, 7.12], "O67": [5.84, 3.29, 7.88], "O68": [8.3, 7.44, 7.07], "O69": [1.64, 4.57, 10.28], "O70": [4.63, 8.21, 11.17], "O71": [11.74, 2.81, 8.69], "O72": [3.7, 0.37, 3.22], "O73": [0.91, 9.76, 11.18], "O74": [3.19, 7.84, 5.03], "O75": [5.96, 4.7, 0.99], "O76": [5.39, 10.35, 9.91], "O77": [4.39, 4.5, 6.05], "O78": [10.21, 10.81, 1.0], "O79": [7.63, 1.3, 9.68], "O80": [8.87, 3.71, 3.67], "O81": [2.84, 9.01, 8.9], "O82": [6.82, 2.05, 3.62], "O83": [2.78, 9.19, 2.49], "O84": [6.51, 5.19, 10.09], "O85": [8.66, 3.46, 10.85], "O86": [9.91, 4.9, 1.0], "O87": [6.94, 3.88, 5.46], "O88": [0.75, 8.63, 4.77], "O89": [1.23, 1.33, 10.74], "O90": [4.13, 6.35, 1.94], "Si91": [7.29, 1.24, 2.34], "Si92": [7.84, 2.89, 4.58], "Si93": [0.51, 8.15, 11.15], "Si94": [2.66, 1.13, 6.41], "Si95": [5.55, 4.38, 11.16], "Si96": [5.65, 4.84, 5.11], "Si97": [10.5, 10.73, 8.84], "Si98": [9.23, 7.66, 5.71], "Si99": [9.9, 10.86, 2.62], "Si100": [9.46, 4.92, 11.15], "Si101": [11.31, 9.56, 4.89], "Si102": [1.93, 7.63, 8.61], "Si103": [4.38, 3.44, 7.26], "Si104": [5.5, 5.56, 2.29], "Si105": [2.92, 10.8, 1.99], "Si106": [3.04, 4.97, 9.63], "Si107": [1.69, 7.47, 5.45], "As108": [8.7, 1.27, 6.96]}}, "gap_in_hse06_ev": 5.92, "gap_in_r2scan_ev": 4.71, "levels": [{"charges": "+1/0", "above_valence_edge_in_hse06_ev": 3.57, "below_conduction_edge_in_hse06_ev": 2.35, "above_valence_edge_in_r2scan_ev": 2.57}, {"charges": "0/−1", "above_valence_edge_in_hse06_ev": 1.43, "below_conduction_edge_in_hse06_ev": 4.49, "above_valence_edge_in_r2scan_ev": 0.67}, {"charges": "+1/−1", "above_valence_edge_in_hse06_ev": 2.5, "below_conduction_edge_in_hse06_ev": 3.42, "above_valence_edge_in_r2scan_ev": 1.62}], "vertical_levels": [{"from_charge": "0", "to_charge": "+1", "above_valence_edge_in_hse06_ev": -0.58, "below_conduction_edge_in_hse06_ev": 6.5, "notes_on_hse06": ["Here it lies within the valence band."]}, {"from_charge": "0", "to_charge": "−1", "above_valence_edge_in_hse06_ev": 3.05, "below_conduction_edge_in_hse06_ev": 2.87}, {"from_charge": "−1", "to_charge": "0", "above_valence_edge_in_hse06_ev": 0.2, "below_conduction_edge_in_hse06_ev": 5.72}], "u_by_charge_in_hse06_ev": {"0": -2.14}, "states_in_hse06": [{"charge": "+1", "unpaired_electrons": 0, "lowest_of_the_charges_tried_at_fermi_levels": "below 2.50 eV", "formation_energy_in_r2scan_ev": 3.59, "correction_included_in_hse06_ev": 0.26, "bonds_of_the_added_As": "O at 1.64, O at 1.66, O at 1.68, O at 1.69 Å", "unpaired_electrons_tried_in_either_method": [0], "starts": {"HSE06": 1, "r²SCAN": 8}, "largest_force_ev_per_angstrom": 0.018}, {"charge": "0", "unpaired_electrons": 1, "carriers": "on or beside the defect", "formation_energy_in_r2scan_ev": 6.16, "bonds_of_the_added_As": "O at 1.69, O at 1.70, O at 1.74 Å", "atoms_with_most_spin": [{"atom": "As108", "spin": 0.42}, {"atom": "O50", "spin": 0.21, "from_the_added_atom_angstrom": 1.7, "bonds": "As at 1.70, Hf at 2.37, Hf at 2.52 Å"}, {"atom": "O54", "spin": 0.15, "from_the_added_atom_angstrom": 1.7, "bonds": "Si at 1.67, As at 1.74 Å"}, {"atom": "O55", "spin": 0.13, "from_the_added_atom_angstrom": 1.7, "bonds": "As at 1.69, Hf at 2.25, Hf at 2.28 Å"}], "unpaired_electrons_tried_in_either_method": [1], "starts": {"HSE06": 1, "r²SCAN": 17}, "largest_force_ev_per_angstrom": 0.029, "relaxed_positions_of_atoms_that_moved_over_0.15_angstrom": {"Hf1": [8.57, 1.04, 11.55], "Hf3": [5.78, 10.06, 0.24], "Hf4": [7.35, 10.23, 8.94], "Hf5": [11.77, 1.89, 4.96], "Hf6": [3.99, 9.68, 4.34], "Hf7": [6.57, 8.13, 6.22], "Hf8": [4.73, 8.4, 9.11], "Hf9": [7.52, 6.22, 8.86], "Hf10": [10.26, 3.33, 2.37], "Hf11": [6.93, 7.9, 2.98], "Hf12": [7.15, 2.92, 9.11], "Hf13": [11.51, 5.11, 5.38], "Hf14": [0.43, 3.33, 10.67], "Hf15": [1.6, 11.08, 9.31], "Hf16": [8.85, 8.12, 11.42], "Hf18": [10.47, 3.79, 8.1], "O19": [3.24, 4.19, 8.3], "O20": [2.99, 6.74, 9.01], "O21": [10.34, 0.94, 10.56], "O22": [10.67, 1.32, 3.21], "O23": [11.8, 11.12, 8.43], "O25": [9.34, 10.27, 8.81], "O26": [10.61, 4.4, 10.26], "O27": [1.14, 6.19, 5.03], "O28": [8.14, 8.04, 4.66], "O29": [8.34, 11.05, 3.1], "O30": [1.45, 7.75, 7.08], "O31": [10.4, 8.54, 5.95], "O32": [9.93, 6.15, 4.9], "O33": [5.56, 2.78, 10.38], "O34": [8.49, 4.47, 8.38], "O35": [10.98, 3.16, 6.18], "O36": [6.53, 6.13, 2.31], "O37": [0.54, 7.78, 9.54], "O38": [2.51, 0.99, 7.97], "O39": [5.91, 6.68, 4.93], "O41": [9.51, 1.92, 8.29], "O42": [5.52, 8.81, 1.8], "O43": [1.71, 1.73, 5.51], "O44": [7.65, 8.14, 9.62], "O45": [6.56, 0.72, 1.17], "O46": [4.06, 5.07, 10.68], "O47": [11.51, 2.64, 0.76], "O48": [8.76, 6.11, 10.74], "O49": [5.88, 9.18, 4.54], "O50": [7.75, -0.84, 6.49], "O51": [1.42, 0.34, 1.86], "O52": [11.68, 3.7, 3.75], "O53": [8.27, 8.12, 1.54], "O54": [8.02, 1.89, 5.65], "O55": [6.67, 1.11, 7.8], "O57": [8.58, 2.13, 1.62], "O58": [3.68, 10.84, 5.86], "O59": [4.82, 4.62, 3.51], "O60": [1.68, 7.74, 0.22], "O61": [3.76, 10.44, 0.52], "O63": [11.32, 11.05, 5.56], "O64": [4.09, 2.4, 6.49], "O65": [7.89, 9.99, 11.3], "O66": [11.23, 5.43, 7.28], "O67": [5.86, 3.77, 7.84], "O68": [8.3, 7.15, 6.95], "O69": [1.59, 4.85, 10.3], "O70": [4.73, 8.09, 11.1], "O71": [12.1, 2.9, 8.83], "O72": [3.83, 0.35, 3.11], "O73": [0.69, 9.94, 10.99], "O74": [3.2, 8.0, 5.12], "O75": [5.52, 4.22, 0.91], "O76": [5.52, 10.12, 9.96], "O77": [4.32, 4.94, 6.07], "O78": [10.19, 10.87, 1.16], "O79": [7.44, 1.06, 9.98], "O80": [8.92, 3.57, 3.85], "O81": [2.72, 9.2, 8.93], "O82": [6.66, 2.23, 3.48], "O85": [8.42, 3.24, 10.91], "O86": [9.75, 4.74, 1.06], "O87": [6.73, 4.21, 5.22], "O88": [0.79, 8.83, 4.82], "O89": [1.3, 1.44, 10.86], "O90": [3.94, 6.23, 1.69], "Si92": [7.59, 3.07, 4.54], "Si93": [0.41, 8.32, 11.07], "Si94": [2.95, 1.25, 6.44], "Si95": [5.4, 4.24, 11.0], "Si96": [5.42, 5.14, 4.92], "Si97": [10.3, 11.55, 8.89], "Si98": [9.28, 7.42, 5.63], "Si99": [9.94, 10.92, 2.78], "Si100": [9.29, 4.62, 11.21], "Si102": [1.82, 7.84, 8.6], "Si103": [4.4, 3.81, 7.22], "Si104": [5.19, 5.28, 2.08], "Si106": [2.95, 5.16, 9.54], "Si107": [1.69, 7.63, 5.46], "As108": [6.95, 0.64, 6.2]}}, {"charge": "−1", "unpaired_electrons": 0, "carriers": "on or beside the defect", "lowest_of_the_charges_tried_at_fermi_levels": "above 2.50 eV", "formation_energy_in_r2scan_ev": 6.83, "correction_included_in_hse06_ev": -0.01, "bonds_of_the_added_As": "O at 1.77, O at 1.81, O at 1.81 Å", "unpaired_electrons_tried_in_either_method": [0, 2], "starts": {"HSE06": 1, "r²SCAN": 27}, "largest_force_ev_per_angstrom": 0.046, "relaxed_positions_of_atoms_that_moved_over_0.15_angstrom": {"Hf1": [8.57, 0.96, 11.55], "Hf3": [5.83, 10.05, 0.2], "Hf4": [7.35, 10.27, 8.73], "Hf5": [11.74, 1.91, 4.97], "Hf6": [3.97, 9.69, 4.38], "Hf7": [6.56, 8.17, 6.21], "Hf8": [4.74, 8.39, 9.08], "Hf9": [7.51, 6.23, 8.88], "Hf10": [10.25, 3.32, 2.36], "Hf11": [6.95, 7.84, 2.97], "Hf12": [7.2, 2.81, 9.02], "Hf13": [11.48, 5.11, 5.38], "Hf14": [0.42, 3.31, 10.66], "Hf15": [1.59, 11.07, 9.31], "Hf16": [8.86, 8.08, 11.44], "Hf18": [10.45, 3.8, 8.11], "O19": [3.23, 4.21, 8.25], "O20": [3.0, 6.74, 9.02], "O21": [10.36, 0.94, 10.59], "O22": [10.67, 1.32, 3.22], "O23": [11.78, 11.11, 8.43], "O25": [9.35, 10.25, 8.87], "O26": [10.6, 4.37, 10.26], "O28": [8.16, 8.08, 4.65], "O29": [8.33, 11.03, 3.05], "O30": [1.45, 7.72, 7.09], "O31": [10.4, 8.56, 5.98], "O32": [9.94, 6.18, 4.91], "O33": [5.66, 2.82, 10.34], "O34": [8.47, 4.45, 8.4], "O35": [10.91, 3.17, 6.18], "O36": [6.55, 6.08, 2.28], "O37": [0.55, 7.76, 9.56], "O38": [2.5, 1.03, 8.0], "O39": [5.98, 6.66, 4.88], "O41": [9.49, 1.91, 8.34], "O42": [5.59, 8.78, 1.75], "O44": [7.68, 8.15, 9.62], "O45": [6.52, 0.76, 1.15], "O46": [3.99, 4.95, 10.69], "O47": [11.55, 2.64, 0.77], "O48": [8.78, 6.09, 10.73], "O50": [7.62, -0.88, 6.59], "O51": [1.46, 0.33, 1.86], "O52": [11.68, 3.7, 3.76], "O53": [8.34, 7.98, 1.58], "O54": [8.01, 1.83, 5.66], "O55": [6.68, 1.12, 7.76], "O56": [5.59, 9.38, 7.55], "O57": [8.6, 2.1, 1.6], "O58": [3.53, 10.86, 5.85], "O59": [4.84, 4.6, 3.5], "O60": [1.7, 7.74, 0.24], "O61": [3.8, 10.44, 0.52], "O63": [11.38, 11.04, 5.57], "O64": [4.1, 2.4, 6.5], "O65": [7.92, 9.95, 11.5], "O66": [11.22, 5.42, 7.29], "O67": [5.88, 3.8, 7.86], "O68": [8.3, 7.15, 6.94], "O69": [1.54, 4.86, 10.24], "O70": [4.71, 8.1, 11.08], "O71": [12.08, 2.88, 8.81], "O72": [3.85, 0.35, 3.13], "O73": [0.7, 9.93, 11.0], "O74": [3.2, 7.99, 5.13], "O75": [5.51, 4.17, 0.89], "O76": [5.61, 10.07, 9.9], "O77": [4.38, 4.95, 6.05], "O78": [10.25, 10.85, 1.18], "O79": [7.45, 0.97, 9.98], "O80": [8.94, 3.55, 3.86], "O81": [2.71, 9.2, 8.93], "O82": [6.68, 2.24, 3.46], "O83": [2.93, 9.13, 2.54], "O84": [6.45, 5.27, 10.24], "O85": [8.39, 3.23, 10.87], "O86": [9.73, 4.7, 1.04], "O87": [6.77, 4.18, 5.22], "O88": [0.78, 8.8, 4.83], "O89": [1.31, 1.43, 10.85], "O90": [3.97, 6.22, 1.67], "Si92": [7.63, 3.0, 4.58], "Si93": [0.43, 8.31, 11.09], "Si94": [2.91, 1.3, 6.46], "Si95": [5.43, 4.26, 10.98], "Si96": [5.48, 5.12, 4.89], "Si97": [10.3, 11.54, 8.92], "Si98": [9.27, 7.44, 5.64], "Si99": [9.94, 10.91, 2.78], "Si100": [9.27, 4.58, 11.2], "Si101": [11.25, 9.55, 5.03], "Si102": [1.83, 7.83, 8.61], "Si103": [4.43, 3.82, 7.21], "Si104": [5.2, 5.24, 2.06], "Si105": [3.05, 10.69, 1.95], "Si106": [2.93, 5.14, 9.52], "As108": [6.74, 0.61, 6.07]}}]}